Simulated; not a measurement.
{"formula": "ZrAs2O7", "space_group": "C2/c", "property": "electric field gradients and quadrupole couplings", "method": {"name": "r²SCAN", "program": "dft", "known_error": "In our tests on 74 crystals, 83 quadrupole couplings of various elements lay typically 10% from the measured ones, and within 25% four times in five, though small ones can be far off."}, "notes": ["The gradients are for atoms at rest. Vzz is the tensor's principal value of largest size. A coupling is the size of eQVzz/h, for the isotope's tabulated quadrupole moment Q (Stone, IAEA, INDC(NDS)-0833, 2021). A site's number counts its element's sites in the structure's order.", "The remaining notes are on the crystal's structure and ground state.", "The gap in r²SCAN is typically 20 to 30% too narrow, by our tests."], "structure": {"cell": {"a": 7.156, "b": 8.314, "c": 9.847, "beta": 103.07}, "sites": [["Zr", "4a", 0, 0, 0], ["As", "8f", 0.1892, 0.3633, 0.2017], ["O", "4e", 0, 0.4651, 0.25], ["O", "8f", 0.1042, 0.1884, 0.1319], ["O", "8f", 0.1446, 0.1599, 0.6508], ["O", "8f", 0.2411, 0.0184, 0.9135]], "relaxed_in": "r²SCAN", "starting_structure": "a guess, made by putting other elements into another crystal's structure, and relaxing or resizing it with learned potentials"}, "values": {"sites": {"Zr": {"Vzz_1e21_V_per_m2": 3.33, "asymmetry": 0.61, "isotope": "91Zr", "quadrupole_coupling_size_MHz": 14.2, "highest_NQR_line_MHz": 4.0}, "As": {"Vzz_1e21_V_per_m2": 10.1, "asymmetry": 0.14, "Vzz_axis": "towards a neighbouring O", "isotope": "75As", "quadrupole_coupling_size_MHz": 76.0, "highest_NQR_line_MHz": 38.1}, "O1": {"Vzz_1e21_V_per_m2": 14.6, "asymmetry": 0.78, "isotope": "17O", "quadrupole_coupling_size_MHz": 9.03, "highest_NQR_line_MHz": 2.48}, "O2": {"Vzz_1e21_V_per_m2": 13.5, "asymmetry": 0.07, "isotope": "17O", "quadrupole_coupling_size_MHz": 8.34, "highest_NQR_line_MHz": 2.5}, "O3": {"Vzz_1e21_V_per_m2": 13.4, "asymmetry": 0.05, "isotope": "17O", "quadrupole_coupling_size_MHz": 8.28, "highest_NQR_line_MHz": 2.48}, "O4": {"Vzz_1e21_V_per_m2": 13.7, "asymmetry": 0.15, "isotope": "17O", "quadrupole_coupling_size_MHz": 8.49, "highest_NQR_line_MHz": 2.54}}}, "ground_state": {"method": "r²SCAN", "program": "dft", "energy_above_hull_meV_per_atom": 0, "magnetic_order": "none"}, "notes_on_the_results": {"notes": ["Among the atoms of As, Vzz lies along 2 different directions.", "By Löwdin's projections, As's p orbital along the axis of Vzz holds 0.64 electrons, and the two across it 0.65 each on average. These counts move charge from anions to cations, so they compare only between sites with like neighbours, and to about 0.03 electron. In our tests an imbalance of under 0.2 electron followed the gradient poorly."]}, "run_times": {"this_property": ["r²SCAN single point with electric field gradients (20 atoms, 147 k-points): 9 s on 16 vCPUs (AMD EPYC).", "r²SCAN single point (20 atoms, 147 k-points): 13 s on 16 vCPUs (AMD EPYC).", "Together these used 5.9 vCPU-minutes."]}}